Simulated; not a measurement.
{"formula": "Sc2InN", "space_group": "R-3m", "property": "optical response and colour of a metal", "method": {"name": "r²SCAN", "program": "dft", "known_error": "In our tests on 21 metals, its reflectance near 633 nm missed the measured one by 4 percentage points in the median, but by 19 to 28 in copper, TiN and AuAl₂, and in an earlier test by 38 in VN."}, "notes": ["The spectrum is that of independent particles, without local fields or spin–orbit coupling. The free electrons' damping isn't calculated, but taken as 0.1 eV. The transitions between bands are smeared by 0.1 eV, and their lifetimes, which would smooth peaks and dips, are left out.", "A reflectance is a flat surface's at normal incidence, and the colour is that of its mirror reflection in daylight. They and ε are means over polarisations. The film is free-standing and has that mean ε, and the sunlight is AM1.5G. The sphere is far smaller than the wavelength, and a value for a range is a mean over photon energy. The dip is the lowest clear local minimum from 390 to 750 nm, and its place is only rough.", "The lowest plasmon is taken as the first energy at which ε₁ rises through zero with an ε₂ under 2, or under 5 if that zero is sharp. The strongest peak of energy loss can lie far higher. Over 8 eV ε₁ often grazes zero, so the plasmon can be many eV wide, and another zero could have counted. Its energy hasn't been tested against measurement."], "values": {"unscreened_plasma_energy_of_free_electrons_eV": 4.43, "least_unscreened_plasma_energy_over_polarisations_eV": 2.86, "polarisation_of_plasmon_and_onset": "across c", "lowest_plasmon_eV": 13.3, "interband_onset_eV": null, "reflectance_percent": {"450 nm": 43, "550 nm": 46, "633 nm": 48, "650 nm": 49}, "permittivity_at_633_nm": {"ε1": 3.4, "ε2": 13}, "dip_in_reflectance": {"wavelength_nm": 440, "reflectance_percent": 42}, "interband_ε2": {"0.5 eV": 21, "0.75 eV": 25, "1 eV": 12, "1.25 eV": 12, "1.5 eV": 13, "2 eV": 13, "3 eV": 14, "5 eV": 7.7}, "colour_CIELAB": {"L*": 74, "a*": 0, "b*": 4, "C*": 4}, "sunlight_absorbed_by_an_opaque_piece_percent": 50, "daylight_through_a_10_nm_film_percent": 34, "width_of_hyperbolic_range_eV": 0.0, "absorption_of_a_small_sphere_in_water_um2_per_um3": {"400 to 700 nm": 18, "700 to 1350 nm": 6.7}, "mean_interband_ε2_from_800_to_2500_nm": 16}, "structure": {"cell": {"a": 3.268, "c": 22.213}, "sites": [["Sc", "6c", 0, 0, 0.2207], ["In", "3a", 0, 0, 0], ["N", "3b", 0, 0, 0.5]], "relaxed_in": "r²SCAN", "starting_structure": "a calculated one from the Alexandria database"}, "ground_state": {"method": "r²SCAN", "program": "dft", "energy_above_hull_meV_per_atom": 44, "magnetic_order": "none"}, "notes_on_the_results": {"notes": ["The free electrons' plasma energy is 4.43 eV (5.0 across c and 2.9 along c). The plasmon is given for light polarised across c, where the crystal conducts best. That polarisation's ε₁ first rises through zero at 2.86 eV, but with an ε₂ of 9.0 that is too damped to count as a plasmon. The lowest zero that is sharp, or has little loss, is the plasmon at 13.30 eV.", "Up to 8 eV, the mean ε₂ of the transitions between bands has local peaks of 25 at 0.7 eV, 14 at 2.0 eV and 14 at 3.0 eV. For light polarised across c, the ε₂ of the transitions between bands is already over 1 at 0.3 eV, the lowest energy that is looked at, so no onset is given. A clear window, in which it stays under 1 just above the plasmon, is looked for only where the plasmon lies under 5 eV.", "At 633 nm, by axis, ε is −2.5 + 14i across c and 15 + 12i along c. Depending on the polarisation, it reflects 52% across c and 42% along c, a contrast of 10 points.", "The absorption of a small sphere of it in water has no strong, clear peak between 0.5 and 5 eV, but rises to 57 μm² per μm³ by 5 eV. The sphere's plasmon needs ε₁ near −3.5 and a small ε₂.", "From 0.93 eV to 2.86 eV, ε₁ is negative for one polarisation and positive for another, and that is the widest of several such stretches. But to count as hyperbolic it has to be larger in size than ε₂ in both, and no such range is 0.05 eV wide. Within that stretch it comes nearest at 1.05 eV, where ε is −15 + 16i across c and 3.9 + 4.2i along c."]}, "run_times": {"this_property": ["r²SCAN single point with independent-particle optics (4 atoms, 1,024 k-points, 31 empty bands): 12 min on 4 vCPUs (AMD EPYC)."]}}